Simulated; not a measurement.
{"formula": "Ba2BiMnSe5", "space_group": "Cmc2_1", "property": "band gap", "method": {"name": "HSE06, without phonons or spin–orbit coupling", "program": "dft", "known_error": "In our tests HSE06 and r²SCAN disagreed on which magnets are half-metals, as on Co₂MnSi and Co₂FeSi, and we have no test of one spin's gap against measurement."}, "notes": ["HSE06 exaggerates a metal's splitting of the spins, and can make a half-metal of one that really has no such gap, or no moments.", "The calculation keeps the crystal's symmetry, so it could miss a gap that needs orbitals or charges to order, or atoms to pair.", "The remaining notes are on the crystal's structure and ground state.", "Without a U, r²SCAN+rVV10 can turn an insulating sulfide or selenide with moments into a metal, as r²SCAN did GaV₄S₈ in our tests, though most such metals had no gap in HSE06 either.", "r²SCAN+rVV10 can give a metal moments that are too large, or that the real one lacks, and can choose the wrong order."], "values": {"band_gap_eV": 0.0, "gap_of_one_spin_eV": 2.32}, "structure": {"cell": {"a": 4.349, "b": 18.589, "c": 13.152}, "sites": [["Ba", "4a", 0, 0.1165, 0], ["Ba", "4a", 0, 0.1286, 0.3589], ["Bi", "4a", 0, 0.2023, 0.6606], ["Mn", "4a", 0, 0.4489, 0.2662], ["Se", "4a", 0, 0.0246, 0.6856], ["Se", "4a", 0, 0.2938, 0.0144], ["Se", "4a", 0, 0.3189, 0.3187], ["Se", "4a", 0, 0.3478, 0.6782], ["Se", "4a", 0, 0.4932, 0.9289]], "relaxed_in": "r²SCAN+rVV10", "starting_structure": "a calculated one from the Alexandria database"}, "ground_state": {"method": "r²SCAN+rVV10", "program": "dft", "energy_above_hull_meV_per_atom": 39, "band_gap_eV": 0.0, "band_gap_with_spin_orbit_eV": 0.0, "magnetic_order": "ferromagnetic"}, "notes_on_the_results": {"notes": ["It is a half-metal in HSE06: the minority spin has a gap of 2.32 eV, with the Fermi level about 0.1 eV above the gap's lower edge.", "In r²SCAN+rVV10 it is a half-metal too."]}, "run_times": {"this_property": ["HSE06 single point with band energies, 2 runs (18 atoms, 24 k-points, bands at 9 k-points, spin-polarised): 3.8 to 4.7 min each on 32 vCPUs (Intel Xeon).", "PBEsol+U single point, 2 runs (18 atoms, 10 k-points, spin-polarised): 17 to 27 s each on 4 vCPUs (Intel Xeon).", "PBEsol+U search for the lowest filling of the orbitals (18 atoms, 10 k-points, spin-polarised, light settings): 58 s on 4 vCPUs (Intel Xeon).", "Together these used 4.7 vCPU-hours."]}}